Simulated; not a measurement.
{"material": "amorphous La₈₁Si₁₉ oxide", "family": "amorphous high-κ oxides", "design": {"base": "La", "second": "Si", "second_percent": 19, "third": null, "third_percent": 0, "fourth": null, "fourth_percent": 0, "nitrogen": 0}, "nominal_atomic_percent": {"La": 31.21, "O": 61.46, "Si": 7.32}, "method": "One cell of this glass, which learned potentials quenched from the melt and DFT then relaxed. One cell's values scatter about the glass's. Springs kept the hot anions from pairing. So fast a quench leaves more disorder than a real glass has, and the composition may really crystallise or unmix. VASP then calculated the cells in r²SCAN+rVV10 at one k-point, without spin. A cell counts as relaxed if no force is over 0.15 eV/Å. A learned potential proposes how the ions follow a strain or a field, and directions in which it slides are pinned. That can leave one cell's modulus a fifth too high. The moduli are Voigt's averages, an upper bound. Neighbours are counted within 1.32 times the cation's usual distance to its three nearest anions, and their means are over the cations. The mean bond length averages each kind of bond's median. The formation energy is from the elements' crystals and molecules, whose runs had their own cutoff and k-meshes, with no correction. The electrons' responses are plain r²SCAN's. The spectrum is of independent electrons on a finer mesh, with the empty bands raised by HSE06's shift. Tauc's line is fitted where α is 30,000 to 200,000 per cm, and no gap is given where it ends well below the cells' lowest transitions. The index is at 633 nm, from ε∞ in a finite field, with that spectrum's dispersion.", "check_against_measurements": {"summary": "Against measurements on dense films and bulk glasses of oxides and oxynitrides, this method's mean error, and its root-mean-square error in a change, were: density 1% low and 5% (45 cases); Young's modulus 18% low and 21% (29 cases); index 1% high and 3% (34 cases); dielectric constant κ 3% low and 37% (76 cases); Tauc gap 13% low and 23% (31 cases, and 1 with no value). Over amorphous materials of all sorts, they were 1% high and 2% for 50 bond lengths, and 1% high and 13% for 53 coordination numbers. No formation energy or thermal conductivity was compared.", "properties": {"density": {"bar": "met", "least_change_taken_as_resolved": "12%"}, "Young's modulus": {"bar": "missed, with an error in a change of 21% (23% among films), against a bar of 11% and 64% for predicting no change", "least_change_taken_as_resolved": "26%"}, "refractive index": {"bar": "missed, with an error in a change of 4.1% among films, against a bar of 3.5% and 19% for predicting no change", "least_change_taken_as_resolved": "7%"}, "dielectric constant κ": {"bar": "missed, with an error in a change of 37% (45% among films), against a bar of 15% and 90% for predicting no change", "least_change_taken_as_resolved": "57%"}, "Tauc gap": {"bar": "missed, with an error in a change of 23%, against a bar of 9% and 39% for predicting no change", "least_change_taken_as_resolved": "26%"}, "mean bond length": {"bar": "missed, with an error in a change of 2.7% among films, against a bar of 2% and 22% for predicting no change", "least_change_taken_as_resolved": "4%"}, "mean coordination number": {"bar": "missed, with an error in a change of 13% (15% among films), against a bar of 10% and 69% for predicting no change", "least_change_taken_as_resolved": "17%"}}}, "known_limit": "In the comparison with measurements, five of nine films with much La or Zr had a calculated κ of 1.6 to 1.8 times the measured one, though two of LaLuO₃ had a third too little. So a rise in κ that comes from adding either may not be real.", "atoms_in_the_cell": {"La": 32, "O": 62, "Si": 7}, "density_g_per_cm3": 5.818, "youngs_modulus_gpa": 75.512, "mean_coordination": 6.385, "mean_bond_length_angstrom": 2.401, "formation_energy_ev_per_atom": -3.606, "static_dielectric_constant": 23.083, "refractive_index": 2.0, "tauc_gap_ev": 5.199, "bulk_modulus_gpa": 87.547, "shear_modulus_gpa": 27.839, "electronic_dielectric_constant": 3.889, "hse06_gap_between_levels_at_gamma_ev": 4.924, "failures": [], "structure_from_the_learned_potential": {"cubic_cell_side_angstrom": 11.758, "positions_angstrom": {"La": [[5.983, 6.356, 7.414], [0.593, 2.109, 9.841], [3.722, 4.826, 4.358], [2.5, 10.275, 0.114], [9.31, 5.238, 9.163], [7.016, 10.413, 2.705], [1.167, 2.298, 5.801], [10.244, 9.19, 3.676], [3.188, 4.102, 8.089], [0.464, 1.481, 2.2], [7.794, 1.954, 0.456], [11.272, 5.178, 4.027], [11.289, 10.667, 7.669], [9.331, 1.419, 4.706], [4.246, 1.287, 2.384], [2.088, 10.104, 3.536], [4.624, 7.595, 1.419], [7.719, 10.27, 6.166], [8.851, 7.416, 0.453], [4.466, 1.347, 10.224], [5.03, 8.556, 4.912], [1.634, 7.111, 6.559], [8.981, 1.379, 8.392], [10.46, 4.239, 0.537], [2.792, 4.138, 0.709], [7.663, 6.065, 3.633], [6.229, 4.979, 11.75], [3.807, 9.681, 8.556], [0.266, 7.87, 10.06], [7.621, 8.859, 9.296], [10.135, 10.855, 11.586], [5.396, 1.414, 5.89]], "O": [[6.848, 6.702, 1.499], [7.654, 11.378, 11.498], [7.659, 6.694, 10.254], [4.062, 11.671, 7.222], [5.934, 10.946, 4.799], [2.861, 2.96, 10.172], [2.869, 11.43, 9.984], [5.243, 2.484, 8.021], [7.357, 8.508, 4.025], [1.274, 5.059, 5.457], [1.439, 0.004, 6.729], [0.538, 7.78, 3.945], [5.105, 11.55, 0.451], [1.194, 8.955, 8.184], [10.666, 6.101, 10.958], [2.184, 6.24, 9.19], [0.002, 10.993, 3.39], [5.656, 4.622, 9.305], [5.732, 10.555, 9.822], [3.096, 0.326, 4.743], [8.845, 10.964, 4.206], [11.289, 2.774, 3.961], [5.825, 6.185, 5.032], [6.891, 2.215, 9.938], [9.773, 5.911, 2.216], [9.677, 6.566, 5.201], [1.167, 3.068, 7.868], [2.543, 2.775, 2.664], [7.734, 3.745, 7.942], [10.088, 8.95, 6.215], [0.682, 3.012, 0.381], [10.347, 3.208, 9.657], [7.113, 3.861, 2.001], [10.566, 1.099, 6.638], [8.4, 7.24, 7.475], [0.374, 9.77, 11.478], [3.395, 3.048, 5.971], [2.319, 0.022, 1.864], [7.673, 0.955, 6.399], [2.933, 9.687, 5.904], [7.992, 3.439, 4.387], [6.367, 9.152, 0.227], [8.746, 10.712, 8.222], [1.339, 5.692, 2.456], [5.394, 2.936, 3.913], [10.976, 6.771, 7.601], [4.333, 5.414, 2.088], [3.946, 6.033, 11.25], [3.034, 7.24, 3.995], [10.903, 0.224, 9.556], [4.777, 2.657, 0.524], [2.081, 8.256, 1.813], [9.98, 1.488, 0.971], [8.385, 4.177, 11.384], [7.14, 1.371, 2.809], [2.853, 8.33, 10.625], [9.209, 9.457, 1.636], [3.701, 6.102, 6.708], [4.573, 9.498, 2.769], [4.651, 7.433, 9.087], [5.943, 8.79, 7.144], [9.707, 8.856, 10.373]], "Si": [[6.905, 2.938, 3.3], [2.884, 11.323, 6.172], [6.435, 3.296, 8.787], [9.801, 7.375, 6.626], [1.733, 7.17, 2.975], [3.423, 6.918, 10.007], [6.186, 10.644, 11.388]]}}, "structure_relaxed_by_dft": {"cubic_cell_side_angstrom": 11.715, "positions_angstrom": {"La": [[5.974, 6.331, 7.387], [0.616, 2.045, 9.788], [3.695, 4.798, 4.33], [2.572, 10.253, 0.113], [9.319, 5.204, 9.137], [6.96, 10.379, 2.673], [1.197, 2.279, 5.751], [10.209, 9.155, 3.665], [3.153, 4.115, 8.065], [0.476, 1.458, 2.21], [7.82, 1.951, 0.453], [11.203, 5.152, 4.039], [11.248, 10.606, 7.664], [9.311, 1.391, 4.688], [4.244, 1.289, 2.409], [2.097, 10.049, 3.478], [4.579, 7.557, 1.402], [7.644, 10.232, 6.136], [8.824, 7.363, 0.455], [4.448, 1.355, 10.189], [4.975, 8.496, 4.881], [1.602, 7.111, 6.506], [8.935, 1.355, 8.379], [10.484, 4.237, 0.569], [2.786, 4.109, 0.714], [7.62, 6.032, 3.615], [6.214, 4.933, 11.698], [3.779, 9.631, 8.509], [0.312, 7.853, 10.072], [7.607, 8.834, 9.291], [10.13, 10.803, 11.584], [5.368, 1.416, 5.883]], "O": [[6.812, 6.675, 1.482], [7.665, 11.349, 11.393], [7.647, 6.644, 10.2], [4.048, 11.599, 7.173], [5.863, 10.95, 4.743], [2.846, 2.967, 10.131], [2.818, 11.44, 9.951], [5.215, 2.457, 8.016], [7.264, 8.474, 4.004], [1.265, 5.019, 5.428], [1.42, 0.004, 6.759], [0.527, 7.73, 3.937], [5.141, 11.543, 0.483], [1.217, 8.912, 8.165], [10.686, 6.07, 10.93], [2.184, 6.216, 9.184], [0.006, 10.955, 3.374], [5.572, 4.633, 9.253], [5.668, 10.541, 9.783], [3.012, 0.344, 4.72], [8.794, 10.91, 4.187], [11.248, 2.753, 3.95], [5.794, 6.143, 5.01], [6.872, 2.287, 9.938], [9.744, 5.916, 2.237], [9.608, 6.546, 5.182], [1.172, 3.039, 7.824], [2.543, 2.785, 2.724], [7.673, 3.808, 7.891], [10.08, 8.923, 6.188], [0.699, 2.954, 0.367], [10.291, 3.147, 9.614], [7.116, 3.841, 1.98], [10.512, 1.083, 6.627], [8.335, 7.27, 7.437], [0.43, 9.77, 11.46], [3.415, 3.041, 5.961], [2.321, 0.05, 1.837], [7.626, 0.959, 6.39], [2.868, 9.631, 5.849], [8.027, 3.428, 4.354], [6.35, 9.131, 0.214], [8.686, 10.642, 8.189], [1.29, 5.643, 2.405], [5.409, 2.94, 3.918], [10.913, 6.728, 7.577], [4.329, 5.391, 2.079], [3.948, 5.977, 11.221], [3.013, 7.202, 3.93], [10.827, 0.197, 9.538], [4.734, 2.652, 0.534], [2.036, 8.201, 1.756], [9.971, 1.45, 0.987], [8.421, 4.198, 11.371], [7.127, 1.351, 2.79], [2.896, 8.294, 10.619], [9.164, 9.397, 1.632], [3.665, 6.15, 6.672], [4.493, 9.496, 2.725], [4.668, 7.399, 9.063], [5.858, 8.786, 7.096], [9.713, 8.818, 10.34]], "Si": [[6.915, 2.923, 3.288], [2.84, 11.27, 6.143], [6.394, 3.319, 8.749], [9.747, 7.357, 6.605], [1.695, 7.122, 2.927], [3.442, 6.88, 9.984], [6.182, 10.628, 11.331]]}}, "run_times": ["melt and quench on the learned potential PET-MAD-S 1.6 (with VASP's single points, to correct its pressure), 6 runs (101 to 104 atoms): 4,390 to 8,163 s each on 4 vCPUs (AMD EPYC, Intel Xeon).", "r²SCAN+rVV10 relaxation in VASP, 6 runs (101 to 104 atoms): 681 to 1,294 s each on 16 vCPUs (AMD EPYC, Intel Xeon).", "r²SCAN response to a field in VASP, 4 runs (101 to 104 atoms): 1,771 to 5,087 s each on 16 vCPUs (AMD EPYC, Intel Xeon).", "r²SCAN+rVV10 force constants in VASP, 4 runs (101 to 104 atoms): 1,684 to 2,998 s each on 16 vCPUs (AMD EPYC, Intel Xeon).", "r²SCAN+rVV10 elastic constants in VASP, 6 runs (101 to 104 atoms): 2,502 to 3,332 s each on 16 vCPUs (AMD EPYC, Intel Xeon).", "HSE06 levels in VASP, 4 runs (101 to 104 atoms): 468 to 541 s each on 16 vCPUs (AMD EPYC, Intel Xeon).", "r²SCAN optical spectrum in VASP, 4 runs (101 to 104 atoms): 1,383 to 2,120 s each on 16 vCPUs (AMD EPYC, Intel Xeon).", "r²SCAN response to a field in VASP (again, by damped steps, as the Born charges had missed their sum rule) (104 atoms): 7,327 s on 16 vCPUs (AMD EPYC)."]}